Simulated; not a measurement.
{"formula": "FeCO3", "space_group": "C2/c", "property": "relaxed structure and ground state", "method": {"name": "PBE+U (U = 3.5 eV on Fe)", "program": "dft", "in_general": "The crystal is relaxed with density functional theory in a plane-wave PAW code, using PBE+U, with spin. That is PBE, a GGA functional, with Dudarev's U of 2.4 eV on V, 2.8 eV on Cr, 3.9 eV on Mn, 3.5 eV on Fe, 3.32 eV on Co, 6.2 eV on Ni, 4.38 eV on Mo and 6.2 eV on W. DFT starts from a learned potential's guess (PET-MAD or PET-OMat) where that lies near the starting structure, and from the starting structure too where the guess goes far. A few collinear magnetic orders are tried wherever a moment survives, and the relaxation keeps the starting symmetry unless such an order, or an order of the orbitals, lowers it. All this is at 0 K, for perfectly ordered crystals, without zero-point energy, spin–orbit coupling or long-range dispersion forces. Each U acts on the metal's d orbitals, made orthogonal to its neighbours' orbitals. The values are those that Wang et al. use (2021, Sci. Rep. 11, 15496), but we refitted V's, Cr's and Fe's to measured enthalpies, since theirs act on other orbitals and are too strong on these. With a U the d electrons can settle in several states. So where a magnetic ion's electrons have a choice of orbitals, or a magnet has little or no gap, the DFT code searches for the lowest state within the cell. Where its orbitals have less symmetry than the crystal, the atoms are free to follow.", "caveats": ["The reference energies of O₂, F₂, Cl₂ and each metal with a U, and most values of U, were fitted to measured formation enthalpies, which may have included this crystal's."]}, "caution": "Some of these results are doubtful; see the notes after them.", "structure": {"cell": {"a": 8.148, "b": 4.801, "c": 5.88, "beta": 117.47}, "sites": [["Fe", "4c", 0.25, 0.25, 0], ["C", "4e", 0, 0.2466, 0.25], ["O", "4e", 0, 0.9767, 0.25], ["O", "8f", 0.1368, 0.3813, 0.2478]], "relaxed_in": "PBE+U (U = 3.5 eV on Fe)", "starting_structure": "a measured one from the Crystallography Open Database", "before_relaxation": {"space_group": "R-3c", "cell": {"a": 4.687, "c": 15.383}, "sites": [["Fe", "6b", 0, 0, 0], ["C", "6a", 0, 0, 0.25], ["O", "18e", 0.2743, 0, 0.25]]}}, "values": {"volume_Å3_per_atom": 10.21, "density_g_per_cm3": 3.77, "formation_energy_eV_per_atom": -1.716, "band_gap_eV": 3.14, "least_direct_gap_eV": 3.26, "magnetic_order": "antiferromagnetic", "net_spin_moment_μB_per_formula_unit": 0.0, "largest_atomic_spin_moment_μB": 3.48}, "measured": ["Measured at an unlisted temperature, in space group R-3c: a = 4.687 Å and c = 15.383 Å (Elliot, Acta Crystallographica B, 2010; COD 2104746). The relaxed volume is 4.6% larger. The relaxed crystal is less symmetric than the measured one: its cell's shape differs by strains of up to 1.1%, and its atoms are displaced by up to 0.03 Å."], "notes_on_the_results": {"notes": ["Relaxed FeCO₃: space group C2/c, 10 atoms in the primitive cell, 10.21 Å³ per atom, 3.77 g/cm³", "The crystal began in space group R-3c with 10 atoms in the primitive cell, and lost some of that symmetry.", "Neighbours: Fe has 6 O (2 at 2.15, 2 at 2.18 and 2 at 2.22 Å) [FeO₆ octahedron]. C has 3 O (2 at 1.29 and 1 at 1.30 Å). O1 has 1 C at 1.30 Å and 2 Fe at 2.18 Å. O2 has 1 C at 1.29 Å and 2 Fe at 2.15 and 2.22 Å. The shortest Fe–Fe distance is 3.77 Å.", "Formation energy: −1.716 eV per atom, from Fe's fitted energy, graphite (space group P6_3/mmc) and O₂'s fitted energy.", "Magnetism: antiferromagnetic, with no net moment. Spins are opposed in all of the Fe–Fe pairs at 3.77 Å and in all at 3.80 Å. The spins form alternating (001) layers, 2.6 Å apart. The moments within atomic spheres, whose radii are about 0.4 of each atom's shortest bond and so grow with it, are Fe ±3.48 μB.", "This is the lowest state found from nine collinear starts. On the structure relaxed from parallel spins, rougher runs with fewer k-points give the states these energies in meV per Fe, by the share of Fe–Fe pairs that are opposed: this order (all at 3.77 Å, all at 3.80 Å and none at 4.73 Å), −9.3; none at 3.77 Å, all at 3.80 Å and all at 4.73 Å, −5.9; all at 3.77 Å, half at 3.80 Å and half at 4.73 Å, −5.6; none at 3.77 Å, half at 3.80 Å and half at 4.73 Å, −5.2; parallel, 0. With each relaxed and with the full k-points, this state lies 9.4 meV per Fe below parallel spins. The list leaves out further states, from −4.9 up.", "Occupations of the d shells' natural orbitals, out of 1 for each spin, with U = 3.5 eV on Fe: Fe, majority 1.00 × 3, 0.99 × 2 and minority 0.99, 0.11, 0.09, 0.03, 0.02.", "These electrons may settle in several states, and this is the lowest that a search found in this cell. Their orbitals have less symmetry than the starting structure, and the atoms were free to follow. A run that starts from free atoms' orbitals, with high parallel spins, ends instead in a metal. That lies 160 meV per atom above the lowest state that a search of the orbitals finds, with both on a starting guess that a learned potential had relaxed and DFT hadn't.", "Band gap (PBE+U): 3.14 eV, indirect, from the zone-boundary point k = (0.5, 0.5, −0.5) to the zone-boundary point k = (0, 0, 0.5). The least direct gap is 3.26 eV, at the zone-boundary point k = (0, 0, 0.5). Here k is in the reciprocal axes of the conventional cell."]}, "run_times": {"this_calculation": ["PBE+U single point, 23 runs: from 3 s (10 atoms, 60 k-points, light settings) to 65 s (10 atoms, 100 k-points, spin-polarised) on 4 vCPUs, summing to 9.2 min.", "PBE+U search for the lowest filling of the orbitals, 4 runs (10 atoms, spin-polarised, light settings): from 6 s to 57 s (both of those: 3×3×3 k-mesh) on 4 vCPUs, summing to 2.6 min.", "PBE+U relaxation, 4 runs (10 atoms, spin-polarised): from 88 s (108 k-points, 12 steps) to 2.4 min (96 k-points, 17 steps) on 4 vCPUs (Intel Xeon), summing to 7.6 min.", "PBE+U relaxation, 2 runs (10 atoms, 384 k-points, spin-polarised): 51 s (2 steps) and 2.1 min (4 steps) on 16 vCPUs (AMD EPYC).", "PBE+U single point with band energies, 3 runs (10 atoms, 384 k-points, spin-polarised): from 21 s (bands at 326 k-points) to 29 s (bands at 51 k-points) on 16 vCPUs, summing to 71 s.", "Together these used 2.4 vCPU-hours."]}}